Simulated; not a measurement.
{"formula": "Li2Nd2Si3", "space_group": "Cmcm", "property": "surface energy and work function", "of": {"face": "(0 1 0)", "terminations": ["2 Li, with Si at 0.57 Å beneath it as cut", "Nd, with 2 Si at 1.87 Å beneath it as cut"]}, "method": {"name": "r²SCAN on a slab", "program": "our DFT code", "known_error": "In our r²SCAN tests, work functions were 0.2 eV too low on average and up to 0.7 (37 faces of 16 crystals), and five elements' mean surface energies within 21% of measurement; compounds' are untested."}, "notes": ["The surface stress is rough: in our test on one face of a metal, it went from 0.8 to 1.9 N/m with the mesh and the thickness.", "The cut breaks 33.2 Li–Nd (3.11 to 3.59 Å), 16.6 Nd–Si (3.10 to 3.60 Å) and 6.6 Li–Si (2.60 Å) bonds per nm², for the two new faces together.", "The slab's two sides differ, so its energy and stress are their means, and any pair of numbers is in the order of the terminations.", "The slab is bare and stoichiometric. A learned potential (PET-OMat) chose its cut and starting positions, from which r²SCAN relaxed it, with its middle held. A reconstruction may have been missed, and no other thickness was tried.", "The remaining notes are on the crystal's structure and ground state.", "Nd is calculated as trivalent, with its 4f electrons held in the core, so their moment and levels are left out. Its PAW file is pslibrary's, regenerated with an added f projector that was set by agreement with VASP."], "structure": {"cell": {"a": 4.412, "b": 18.525, "c": 6.825}, "sites": [["Li", "8f", 0, 0.1887, 0.0605], ["Nd", "4c", 0, 0.3416, 0.25], ["Nd", "4c", 0, 0.5525, 0.25], ["Si", "4c", 0, 0.7197, 0.25], ["Si", "8f", 0, 0.0574, 0.5759]], "relaxed_in": "r²SCAN", "starting_structure": "a calculated one from the Materials Project", "slab": {"atoms": 28, "thickness_A": 18.5, "surface_cell": {"a": 4.41, "b": 6.82, "gamma": 90.0}}}, "values": {"mean_surface_energy_J_per_m2": 1.31, "work_function_eV": [3.21, 2.33], "mean_tensile_surface_stress_averaged_over_directions_N_per_m": 0.8, "outer_atoms_move_out_from_slab_middle_A": [{"Li": 0.04}, {"Nd": -0.25}]}, "ground_state": {"method": "r²SCAN", "program": "our DFT code", "energy_above_hull_meV_per_atom": 0, "magnetic_order_without_4f_moments": "none"}, "notes_on_the_results": {"notes": ["Another cut of this face gives 1.16 J/m², as the mean of its two sides."]}, "run_times": {"this_property": ["The learned potential PET-OMat, first guess at the structure, which DFT may not use (14 atoms): 7 s on 4 vCPUs (Intel Xeon).", "The learned potential PET-OMat, screening and relaxations of candidate slabs, 4 runs (at most 112 atoms): from 70 s (1 face) to 6.0 min (14 faces) on 16 vCPUs (AMD EPYC), summing to 10 min.", "Our DFT code, r²SCAN relaxation in a fixed cell, 4 runs (cell with vacuum): from 29 s (28 atoms, 54 k-points, 5 steps) to 49 s (56 atoms, 30 k-points, 5 steps) on 16 vCPUs, summing to 2.5 min.", "Our DFT code, r²SCAN single point, 8 runs: from 14 s (14 atoms, 720 k-points) to 72 s (56 atoms, 56 k-points, cell with vacuum) on 16 vCPUs (AMD EPYC), summing to 5.0 min.", "Together these used 4.7 vCPU-hours.", "These runs were for 4 cuts of its faces together."]}}